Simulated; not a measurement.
{"formula": "Y3CuAl3", "space_group": "C2/m", "property": "orbital make-up of the electronic states", "method": {"name": "r²SCAN, with Löwdin's projections of the states", "program": "our DFT code", "known_error": "In our tests on 61 crystals, our DFT code and VASP agreed within 0.05 eV on a centre and 1 point on a share nine times in ten, but another choice of orbitals often changes a share by 10 to 60% of itself, and typically moves a centre by 0.1 eV, or by 0.3 for an early metal's d and 0.7 for a metal's p."}, "notes": ["Our DFT code projects the states on free atoms' orbitals, made orthogonal by Löwdin's method, and our own script averages over energy, so counts and shares are approximate.", "A shell's centre is the mean energy of the middle 80% of its filled states, over all its element's atoms, and its marks are the means around their 10% and 90% points. Its count includes its share of the bonds, so a formally empty shell has one too.", "Energies are from the Fermi level, and states are counted down to −12 eV, or −17 for Y 4d and Al 3p. A shell may have gaps between its marks, so its centre is a mean and needn't be a level. Weight in a distant band can pull a mark far out, and the centre too.", "Densities of states are of both spins, and are converged to about 5%, except beside narrow peaks and in dips. Those at the Fermi level are averaged over about 0.1 eV, so beside a steep edge they take in its tail.", "The rest of the states lies in shells that aren't named, such as most elements' outer s, or in no orbital, as between the atoms. Most metals' empty p shells aren't projected on, so their neighbours' counts and shares take in part of that weight.", "The d shell of Y is wide enough to take in part of the neighbours' states, so its weight in the filled states and at the Fermi level can be too high."], "caution": "The crystal's structure or ground state is in some doubt; see the notes after the results.", "values": {"filled_shells": {"Y 4d": {"electrons_per_atom": 2.0, "centre_eV": -1.51, "lower_mark_eV": -4.7, "upper_mark_eV": -0.2}, "Cu 3d": {"electrons_per_atom": 9.7, "centre_eV": -3.21, "lower_mark_eV": -3.7, "upper_mark_eV": -2.6}, "Al 3p": {"electrons_per_atom": 2.5, "centre_eV": -1.81, "lower_mark_eV": -4.8, "upper_mark_eV": -0.4}}, "states_at_the_fermi_level_per_eV_per_atom": 0.63, "mean_states_per_eV_per_atom_in_ranges_from_the_fermi_level": {"−1.5 to 0 eV": 0.8, "−0.3 to 0 eV": 0.79, "0 to 0.3 eV": 0.54, "0 to 1.5 eV": 0.57}, "shares_at_the_fermi_level_percent": {"Y 4d": 61, "Al 3p": 29, "Cu 3d": 3, "the rest": 8}, "states_at_the_fermi_level_per_eV_per_atom_of_its_element": {"Y 4d": 0.9, "Cu 3d": 0.12, "Al 3p": 0.42}}, "structure": {"cell": {"a": 10.815, "b": 4.388, "c": 14.365, "beta": 110.54}, "sites": [["Y", "4i", 0.0304, 0, 0.3826], ["Y", "4i", 0.1015, 0, 0.9204], ["Y", "4i", 0.2483, 0, 0.2287], ["Cu", "4i", 0.2511, 0, 0.6016], ["Al", "4i", 0.3558, 0, 0.4597], ["Al", "4i", 0.3906, 0, 0.923], ["Al", "4i", 0.453, 0, 0.7602]], "relaxed_in": "r²SCAN", "starting_structure": "a calculated one from the Alexandria database"}, "ground_state": {"method": "r²SCAN", "program": "our DFT code", "energy_above_hull_meV_per_atom": 30, "magnetic_order": "ferromagnetic"}, "notes_on_the_results": {"notes": ["Within 1.5 eV of the Fermi level the density of states, per eV and atom and averaged over about 0.1 eV, is highest (1.12) at −0.45 eV. It stays above half of that from −1.38 to +0.08 eV. Within 1.5 eV of the Fermi level it is lowest (0.47) at the upper end of that range.", "The remaining notes are on the crystal's structure and ground state.", "DFT often gives a metal weak moments that the real one lacks, so this one's may not be real."]}, "run_times": {"this_property": ["Our DFT code, r²SCAN single point with density of states, 2 runs (14 atoms, 9×9×9 k-mesh, 16×16×16 k-mesh for the density of states, spin-polarised): 6.2 to 10 min each on 16 vCPUs (AMD EPYC)."]}}